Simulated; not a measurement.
{"formula": "P3TeO9", "space_group": "Cc", "property": "relaxed structure and formation energy", "method": {"name": "r²SCAN", "program": "dft", "known_error": "On oxides and halides in our tests, it missed measured formation enthalpies by 0.07 eV per atom and volumes by 1% on average. Its competing phases and elements may have used one too. Put on one zero, their energies agreed within 0.13 meV per atom in nine of ten, but about one magnetic run in fifty ended in another state."}, "notes": ["The values with spin–orbit coupling rest on a further run, with no atom moved and the spins started along c. All the others leave it out.", "The hull is built from a list of measured and predicted phases of these elements, in the same method. Most of those were relaxed by a learned potential and then loosely by DFT, which in a few left the potential's cell as it was.", "A label such as P1 counts that element's sites, in the structure's order.", "Our list of phases has no other structure of this formula, so none was compared.", "r²SCAN can choose the wrong magnetic order, or give one to a crystal that really has none."], "caution": "Some of these results are doubtful; see the notes after them.", "structure": {"cell": {"a": 13.209, "b": 7.238, "c": 9.783, "beta": 129.43}, "sites": [["P", "4a", 0, 0.0518, 0], ["P", "4a", 0.0911, 0.378, 0.9348], ["P", "4a", 0.215, 0.1208, 0.843], ["Te", "4a", 0.3636, 0.2386, 0.6698], ["O", "4a", 0.0844, 0.1053, 0.6413], ["O", "4a", 0.1018, 0.2086, 0.0566], ["O", "4a", 0.1516, 0.457, 0.5488], ["O", "4a", 0.1936, 0.3016, 0.9082], ["O", "4a", 0.2224, 0.0478, 0.4373], ["O", "4a", 0.3299, 0.1529, 0.8472], ["O", "4a", 0.3933, 0.384, 0.5025], ["O", "4a", 0.4506, 0.4743, 0.8238], ["O", "4a", 0.4564, 0.1198, 0.2629]], "relaxed_in": "r²SCAN", "before_relaxation": {"source": "a calculated one from the Alexandria database", "space_group": "Cc", "cell": {"a": 14.024, "b": 7.156, "c": 9.811, "beta": 127.71}, "sites": [["P", "4a", 0, 0.061, 0], ["P", "4a", 0.0912, 0.3846, 0.9263], ["P", "4a", 0.2059, 0.1123, 0.8349], ["Te", "4a", 0.3498, 0.2432, 0.6545], ["O", "4a", 0.0766, 0.0882, 0.6512], ["O", "4a", 0.0967, 0.2152, 0.048], ["O", "4a", 0.1487, 0.4483, 0.5391], ["O", "4a", 0.1912, 0.2993, 0.9044], ["O", "4a", 0.2237, 0.054, 0.4442], ["O", "4a", 0.304, 0.1375, 0.8147], ["O", "4a", 0.3998, 0.3621, 0.5006], ["O", "4a", 0.4568, 0.4646, 0.8337], ["O", "4a", 0.469, 0.1123, 0.2566]]}}, "values": {"formation_energy_eV_per_atom": -1.885, "energy_above_hull_meV_per_atom": 69, "cohesive_energy_eV_per_atom": 4.81, "band_gap_eV": 1.4, "gap_is_direct": false, "least_direct_gap_eV": 2.98, "density_g_per_cm3": 3.35, "volume_Å3_per_atom": 13.89, "magnetic_order": "ferromagnetic", "kind_of_order_is_decided_in_this_method": false, "net_moment_μB_per_formula_unit": 1.0, "formation_energy_with_spin_orbit_eV_per_atom": -1.883, "band_gap_with_spin_orbit_eV": 1.32, "dimensions_of_bonding": 3, "is_polar": true, "nearest_neighbours_Å": {"P–O": 1.48, "Te–O": 2.07}, "neighbours": {"P1, P2 and P3": "4 O at 1.48 to 1.65 Å", "Te": "4 O at 2.07 to 2.27 Å [TeO₄ square, angles 82 to 100°]", "O1, O2 and O4": "2 P at 1.56 to 1.65 Å (128 to 138° apart)", "O3 and O9": "1 P at 1.48 Å", "O5, O6, O7 and O8": "1 P at 1.49 to 1.51 Å and 1 Te at 2.07 to 2.27 Å (P–O–Te 138 to 144°)"}, "lowest_mixture_of_other_formulas": [{"formula": "P2TeO7", "space_group": "P-1", "share_of_atoms": 0.577, "formation_energy_eV_per_atom": -1.905, "structure_is_from": "our own calculations"}, {"formula": "P2O5", "space_group": "Pnma", "share_of_atoms": 0.404, "formation_energy_eV_per_atom": -2.118, "structure_is_from": "the Materials Project"}, {"formula": "Te", "share_of_atoms": 0.019}], "energy_above_that_mixture_meV_per_atom": 69}, "notes_on_the_results": {"notes": ["DFT reaches this structure both by itself and after a learned potential has taken the relaxation's first steps. No distortion of lower symmetry was looked for, except any that an order of spins or orbitals brings, so the crystal may be unstable against one.", "Through their 4 O, P1 and P3 each share corners with 2 P (P–O–P 128 to 138°) and 2 Te. Through its 4 O, P2 shares corners with 2 P (P–O–P 128 to 137°). Through its 4 O, Te shares corners with 4 P.", "The formation energy is relative to black P (measured enthalpies usually start from red P or else from white P, which lies higher), trigonal Te and O₂ molecules.", "The magnetic order is undecided, since the lowest states are too close to rank with confidence.", "The band gap runs from the top of the valence bands at a point near k = (0.33, 0, −0.5) in the majority spin to the bottom of the conduction bands at the zone-boundary point k = (1, 0, −0.5) in the other. The least direct gap within one spin lies at a point near k = (0, 0.67, 0). Here k is in the reciprocal axes of the conventional cell.", "Where a spin is spread over several atoms, as here, the gap in r²SCAN was typically about half of HSE06's in our tests."]}, "run_times": {"relaxation_and_ground_state": ["The learned potential PET-MAD, first guess at the structure, which DFT may not use (26 atoms): 14 s on 4 vCPUs (Intel Xeon).", "r²SCAN single point, 20 runs (spin-polarised): from 12 s (26 atoms, 18 k-points, light settings) to 2.0 min (52 atoms, 72 k-points) on 16 vCPUs (AMD EPYC), summing to 9.4 min.", "r²SCAN single point, 6 runs (26 atoms, light settings): from 10 s (18 k-points) to 25 s (24 k-points, spin-polarised) on 4 vCPUs (AMD EPYC), summing to 2.0 min.", "r²SCAN relaxation, 6 runs (spin-polarised): from 12 s (26 atoms, 18 k-points, 2 steps) to 87 s (52 atoms, 18 k-points, 12 steps) on 16 vCPUs (AMD EPYC), summing to 3.9 min.", "r²SCAN single point with band energies, 4 runs (26 atoms, spin-polarised): from 21 s (18 k-points, bands at 19 k-points) to 60 s (144 k-points, bands at 69 k-points) on 16 vCPUs (AMD EPYC), summing to 2.9 min.", "r²SCAN+SOC single point with band energies (26 atoms, 18 k-points, bands at 19 k-points): 2.1 min on 16 vCPUs (AMD EPYC).", "Together these used 5.0 vCPU-hours."]}}